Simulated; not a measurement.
{"formula": "Mg2(SeO3)F2", "space_group": "Pnma", "property": "point defect", "of": {"defect": "Al on Mg's site"}, "method": {"name": "r²SCAN supercell at one k-point, searched from several starting structures in PBEsol, corrected for its size, and set against HSE06's band edges", "program": "VASP 6.6.1, with our DFT code for the band edges and the permittivity, and pydefect 0.10.1 for the correction"}, "notes": ["Charges from +1 to −3 were calculated, in a supercell of 128 atoms whose images lie 12.4 Å apart. There, at one mean-value k-point, away from Γ, VASP relaxed 19 defect structures with PBEsol, and then, with r²SCAN, the best at each charge that the defect held. A relaxation stops, often at its first step in the second functional, once it is predicted to gain under 4 meV more in the first or 8 meV in the second, and that gain is counted. One that runs out of steps may have up to 50 meV left. The size correction (after Kumagai and Oba) uses a static permittivity of 5.6 to 7.3 by axis.", "The remaining notes are on the crystal's structure and ground state.", "The gap in r²SCAN is typically 20 to 30% too narrow, by our tests."], "structure": {"cell": {"a": 7.156, "b": 10.107, "c": 5.193}, "sites": [["Mg", "8d", 0.0938, 0.0629, 0.2469], ["Se", "4c", 0.3193, 0.25, 0.8477], ["O", "4c", 0.163, 0.25, 0.1027], ["O", "8d", 0.0407, 0.621, 0.4273], ["F", "8d", 0.159, 0.5417, 0.9251]], "relaxed_in": "r²SCAN", "starting_structure": "a guess, made by putting other elements into another crystal's structure, and relaxing or resizing it with learned potentials"}, "values": {"host_band_gap_eV": 6.81, "stable_charges": [1, 0, -1, -3], "transition_levels": [{"charges": "+1/0", "above_valence_band_eV": 4.6, "below_conduction_band_eV": 2.21}, {"charges": "0/-1", "above_valence_band_eV": 4.87, "below_conduction_band_eV": 1.94}, {"charges": "-1/-3", "above_valence_band_eV": 5.85, "below_conduction_band_eV": 0.96}], "formation_energy_with_fermi_level_at_valence_band_top_eV": {"+1": -1.99, "0": 2.62, "-1": 7.48, "-2": 13.66, "-3": 19.18}, "formation_energy_with_fermi_level_in_mid_gap_eV": 1.42, "growth_for_these_energies": {"favours_the_defect": "most", "chemical_potentials_from_elements_at_0_K_eV": {"Al": -6.48, "Mg": -5.55}, "in_equilibrium_with": ["elemental Se", "solid AlF₃ from the Materials Project", "solid Al₂O₃ from the Materials Project", "solid Al₂(SeO₃)₃ (structure by analogy)"]}, "unpaired_electrons": {"+1": 0, "0": 1, "-1": 0, "-3": 0}, "capture_of_a_carrier": {"charge_before": 0, "captures": "hole", "zero_phonon_line_eV": 4.6, "relaxation_energy_eV": 2.14, "mean_phonon_energy_meV": 49, "huang_rhys_factor": 43.5, "classical_barrier_to_nonradiative_capture_eV": 0.71, "emission_peak_if_radiative_eV": 2.46, "emission_width_at_300_K_eV": 0.89}}, "ground_state": {"method": "r²SCAN", "program": "our DFT code", "energy_above_hull_meV_per_atom": 0, "magnetic_order": "none"}, "notes_on_the_results": {"notes": ["Aligned by the mean electrostatic potential, HSE06's valence-band top lies 0.65 eV below r²SCAN's, and its conduction-band bottom 0.42 eV above r²SCAN's, whose gap is 5.74 eV with the supercell's settings. Unless it is said below, a deep level stays put while those edges move, so its depth changes by that edge's shift.", "The level (−1/−3) takes more than one electron at once (negative U), and there the charge −2 lies 0.33 eV higher.", "At a charge of +1, it has 3 F at 1.87 Å and 3 O at 1.87 to 1.95 Å, where Mg had 3 F at 2.02 Å and 3 O at 2.03 to 2.12 Å. At a charge of 0, with one unpaired electron and 78% of the atoms' spin on one Se and one O, it has 3 O at 1.74 to 2.04 Å and 3 F at 1.92 Å, where Mg had 3 F at 2.02 Å and 3 O at 2.03 to 2.12 Å. At a charge of −1, it has 3 O at 1.69 to 2.09 Å and 3 F at 1.94 Å, where Mg had 3 F at 2.02 Å and 3 O at 2.03 to 2.12 Å, and one Se atom has moved 0.7 Å away from the defect's site. At a charge of −3, it has 3 O at 1.72 to 1.99 Å and 2 F at 1.93 to 2.11 Å, where Mg had 3 F at 2.02 Å and 3 O at 2.03 to 2.12 Å (of which 1 F is now 2.55 Å away), and lies 0.5 Å off the site, and 2 O atoms have moved 0.8 to 1.0 Å off their sites.", "At a charge of 0 the defect can capture a hole from the valence-band top, which frees 4.60 eV. The atoms then move, by 4.1 amu^½ Å in mass-weighted distance, and give 2.14 eV to phonons, so the emission peaks at 2.46 eV. Of that relaxation, 0.30 eV is the correction for the cell's size, mostly for the ions' polarisation beyond it. The motion and its forces are only those within the cell. By the forces that set off that motion, the phonons' mean energy is 49 meV, and so the Huang–Rhys factor is 44. That makes the band 0.76 eV wide at half its height in the cold, and 0.89 eV at 300 K. The two states' parabolas cross 0.71 eV up, which is the classical barrier to capture without light. Any error in HSE06's gap passes into these energies. Stiff modes rule the phonons' mean energy, so the Huang–Rhys factor is a lower bound. The hole is taken from its band's edge, though by this method it first traps itself in this crystal, by 0.90 eV, which would lower the zero-phonon line by as much. In our tests in GaN, this method's emission peaks were 0.15 to 0.9 eV too low.", "F₂ and O₂ are taken as no richer than at 1000 K and 1 bar, and all else is at 0 K. With the Fermi level less than 1.99 eV above the valence-band top, or less than 0.41 eV below the conduction-band bottom, its energy is below zero, so it would form until it had pushed the Fermi level back.", "The size correction reaches 1.9 eV, so the energy at a charge of −3 is less sure. By this method, the last electron at a charge of −3 is bound hardly more deeply, if at all, than one that traps itself in the perfect crystal, which gains 1.47 eV with its self-interaction avoided. So it may belong or pass to the host, and that charge may not be stable. This Al has its usual valence at a charge of +1, so at −3 the last electrons may be trapped on the host's atoms beside it. Only the nearest neighbours are listed, so longer bonds may be left out. HSE06 often makes so wide a gap too narrow, by a few tenths of an eV or, in the widest, by over 2 eV, so levels may lie further from one edge or both than is given, and one just inside the true gap may be missed. The edges' error also passes into the formation energies of charged states, and of those with a shallow or localised carrier."], "on_the_method": {"known_error": "Twenty donors' levels were 0.15 eV from measured ones on average, but the seven deeper than 0.1 eV were 0.4 off and the worst 1.4; formation energies were 0.5 eV off for Schottky and Frenkel pairs, nearly all in halides, and a like calculation of neutral oxygen vacancies was 0.8 eV off."}}, "run_times": {"this_property": ["Our DFT code, r²SCAN single point (32 atoms, 36 k-points): 8 s on 4 vCPUs (AMD EPYC).", "Our DFT code, HSE06 single point with band energies (32 atoms, 18 k-points, bands at 4 k-points): 2.4 min on 16 vCPUs (Intel Xeon).", "Our DFT code, r²SCAN single point with band energies (32 atoms, 64 k-points, bands at 4 k-points): 14 s on 16 vCPUs (Intel Xeon).", "Our DFT code, r²SCAN DFPT Γ-point phonons, permittivity and Born charges with their ground state (32 atoms, 36 k-points, further k-points of its own for the field's response): 78 s on 16 vCPUs (AMD EPYC).", "pydefect, finite-size charge corrections, 22 runs: 2 to 5 s each on 4 vCPUs, summing to 76 s.", "Its runs, timed or not, include those on the perfect crystal, and any on an element, but not those behind its hull of competing phases."]}}